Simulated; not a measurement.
{"formula": "Nb4Mo3Re", "space_group": "Pmmm", "property": "orbital make-up of the electronic states", "method": {"name": "r²SCAN, with Löwdin's projections of the states", "program": "our DFT code", "known_error": "In our tests on 61 crystals, our DFT code and VASP agreed within 0.05 eV on a centre and 1 point on a share nine times in ten, but another choice of orbitals often changes a share by 10 to 60% of itself, and typically moves a centre by 0.1 eV, or by 0.3 for an early metal's d and 0.7 for a metal's p."}, "notes": ["Our DFT code projects the states on free atoms' orbitals, made orthogonal by Löwdin's method, and our own script averages over energy, so counts and shares are approximate.", "A shell's centre is the mean energy of the middle 80% of its filled states, over all its element's atoms, and its marks are the means around their 10% and 90% points. Its count includes its share of the bonds, so a formally empty shell has one too.", "Energies are from the Fermi level, and states are counted down to −12 eV, or −17 for Nb 4d and Mo 4d. A shell may have gaps between its marks, so its centre is a mean and needn't be a level. Weight in a distant band can pull a mark far out, and the centre too.", "Densities of states are of both spins, and are converged to about 5%, except beside narrow peaks and in dips. Those at the Fermi level are averaged over about 0.1 eV, so beside a steep edge they take in its tail.", "The rest of the states lies in shells that aren't named, such as most elements' outer s, or in no orbital, as between the atoms. Most metals' empty p shells aren't projected on, so their neighbours' counts and shares take in part of that weight.", "These states are calculated without spin–orbit coupling, which would split Re 5d."], "values": {"filled_shells": {"Nb 4d": {"electrons_per_atom": 4.1, "centre_eV": -2.31, "lower_mark_eV": -4.1, "upper_mark_eV": -0.7}, "Mo 4d": {"electrons_per_atom": 5.2, "centre_eV": -2.08, "lower_mark_eV": -3.8, "upper_mark_eV": -0.6}, "Re 5d": {"electrons_per_atom": 5.9, "centre_eV": -2.57, "lower_mark_eV": -4.2, "upper_mark_eV": -0.9}}, "states_at_the_fermi_level_per_eV_per_atom": 0.53, "mean_states_per_eV_per_atom_in_ranges_from_the_fermi_level": {"−1.5 to 0 eV": 1.15, "−0.3 to 0 eV": 0.58, "0 to 0.3 eV": 0.46, "0 to 1.5 eV": 0.48}, "shares_at_the_fermi_level_percent": {"Mo 4d": 41, "Nb 4d": 31, "Re 5d": 10, "the rest": 19}, "states_at_the_fermi_level_per_eV_per_atom_of_its_element": {"Nb 4d": 0.33, "Mo 4d": 0.57, "Re 5d": 0.41}}, "structure": {"cell": {"a": 3.208, "b": 4.544, "c": 9.093}, "sites": [["Nb", "1a", 0, 0, 0], ["Nb", "1c", 0, 0, 0.5], ["Nb", "2r", 0, 0.5, 0.2523], ["Mo", "1f", 0.5, 0.5, 0], ["Mo", "2s", 0.5, 0, 0.2515], ["Re", "1h", 0.5, 0.5, 0.5]], "relaxed_in": "r²SCAN", "starting_structure": "a calculated one from the Alexandria database"}, "ground_state": {"method": "r²SCAN", "program": "our DFT code", "energy_above_hull_meV_per_atom": 4, "magnetic_order": "none"}, "notes_on_the_results": {"notes": ["Within 1.5 eV of the Fermi level the density of states, per eV and atom and averaged over about 0.1 eV, is highest (1.68) at −0.90 eV. It stays above half of that from −2.78 to −0.48 eV, which reaches beyond those 1.5 eV. Within 1.5 eV of the Fermi level it is lowest (0.31) at +0.85 eV."]}, "run_times": {"this_property": ["Our DFT code, r²SCAN single point with density of states (8 atoms, 352 k-points, 2,400-point k-mesh for the density of states): 16 s on 16 vCPUs (AMD EPYC)."]}}